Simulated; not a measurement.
{"formula": "AgPbMn2Cl8", "space_group": "P-1", "property": "magnetic ordering temperature, exchange couplings and magnons", "method": {"name": "r²SCAN linear response, with a classical Monte Carlo", "program": "The DFT code and UppASD 6.0.2"}, "notes": ["The spins are turned slightly, with all the electrons free to relax, and the energy is mapped on E = −Σ J e·e over pairs of unit vectors, so a positive J favours parallel spins.", "The response leaves out the U with which the crystal was relaxed.", "The Curie–Weiss temperature is much rougher than an ordering temperature, and can have the wrong sign where couplings compete.", "A coupling's neighbours are the number of such pairs that an atom of its first site has, on average.", "The values leave out spin–orbit coupling.", "The remaining notes are on the crystal's structure and ground state.", "r²SCAN+U+rVV10 can choose the wrong magnetic order, or give one to a crystal that really has none."], "caution": "Some of these results are doubtful; see the notes after them.", "values": {"curie_temperature_K": 159, "mean_field_temperature_K": 199, "curie_weiss_temperature_K": 199, "model_keeps_the_order": true, "magnon_bandwidth_meV": 33, "spin_wave_stiffness_meV_Å2": 152, "exchange_stiffness_pJ_per_m": 1.9, "mean_spins_with_what_they_induce_μB": {"Mn": 4.5}, "chief_couplings": [{"pair": "Mn–Mn", "distance_Å": 3.67, "neighbours": 1, "J_meV": 10.6}, {"pair": "Mn–Mn", "distance_Å": 3.98, "neighbours": 1, "J_meV": 2.5}, {"pair": "Mn–Mn", "distance_Å": 6.01, "neighbours": 2, "J_meV": 2.0}, {"pair": "Mn–Mn", "distance_Å": 6.35, "neighbours": 2, "J_meV": 1.8}, {"pair": "Mn–Mn", "distance_Å": 7.04, "neighbours": 2, "J_meV": 1.9}, {"pair": "Mn–Mn", "distance_Å": 8.65, "neighbours": 2, "J_meV": 2.4}, {"pair": "Mn–Mn", "distance_Å": 9.38, "neighbours": 1, "J_meV": 5.1}]}, "structure": {"cell": {"a": 6.013, "b": 6.35, "c": 7.649, "alpha": 89.84, "beta": 90.02, "gamma": 88.74}, "sites": [["Ag", "1a", 0, 0, 0], ["Pb", "1b", 0, 0, 0.5], ["Mn", "2i", 0.4996, 0.4999, 0.2397], ["Cl", "2i", 0.2608, 0.8209, 0.2297], ["Cl", "2i", 0.2635, 0.8212, 0.7686], ["Cl", "2i", 0.2782, 0.3615, 0.5], ["Cl", "2i", 0.2696, 0.3458, 0.9995]], "relaxed_in": "r²SCAN+U+rVV10 (U = 1.7 eV on Mn)", "starting_structure": "a calculated one from the Alexandria database"}, "ground_state": {"method": "r²SCAN+U+rVV10", "program": "dft", "energy_above_hull_meV_per_atom": 48, "magnetic_order": "ferromagnetic"}, "notes_on_the_results": {"notes": ["An oxide or a halide without a gap is often a false metal, whose couplings can be far from the real crystal's.", "In this calculation it is a metal. The moment on Ag (0.14 μB) counts as induced, and not as a spin. Induced moments are by Hirshfeld's partitioning.", "All of one atom's couplings add up to: Mn +51.4 meV. The model fades them out between 12 and 24 Å, and each sum is of the faded ones, though the chief couplings are given whole. Couplings that aren't listed change these sums markedly.", "In the model this order is stable against every small turn, so no spiral, canting or other order lies lower.", "The magnons are from linear spin-wave theory without anisotropy. Their stiffness is the geometric mean of three principal values that run from 63 to 350 meV Å². The higher magnons would be broadened by the electrons' spin flips.", "The response is on a k-mesh of 320 points, with a smearing of 0.1 eV.", "A metal's distant couplings converge slowly. In our test on 142 metals of up to 16 atoms, by the force theorem, a k-mesh 1.5 times as fine, with the couplings faded out by 36 Å, changed the mean-field temperature by a median 1%. It changed those stiffnesses and magnon speeds that we would give as values by a median 3%, and one in ten by over 14%, and it reversed the order's stability against small turns in 9 of the metals.", "The remaining notes are on the crystal's structure and ground state.", "The crystal's relaxation moved far from the starting structure.", "The crystal's structure is within 0.1 Å of space group P2/m.", "The ground state's Fermi level lies about 0.3 eV below a gap of about 3.3 eV, with 1 hole between them for every 12 atoms.", "The crystal comes out as a metal with its U, which suits insulators: a U favours moments, and an order of charges or orbitals that would open a gap can be missed."]}, "run_times": {"this_property": ["r²SCAN single point (12 atoms, 60 k-points, spin-polarised, light settings): 17 s on 16 vCPUs (Intel Xeon).", "r²SCAN single point with exchange couplings (12 atoms, 320 k-points, spin-polarised): 6.8 min on 16 vCPUs (Intel Xeon).", "UppASD, classical Heisenberg Monte Carlo temperature scan with the model's ground state and spin waves (2 spins and 402 couplings per cell, supercells of some thousands of spins): 2.2 min on 2 vCPUs (Intel Xeon).", "Together these used 2.0 vCPU-hours."]}}